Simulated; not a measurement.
{"formula": "Rb3AcSc2Te6", "space_group": "C2/m", "property": "relaxed structure and formation energy", "method": {"name": "r²SCAN+rVV10", "program": "dft", "known_error": "On compounds with a large volume per atom in our tests, it missed measured formation enthalpies by 0.06 eV per atom and volumes by 1.7% on average."}, "notes": ["A learned potential took the relaxation's first steps, and DFT finished it. No distortion of lower symmetry was looked for, except any that an order of spins or orbitals brings, so the crystal may be unstable against one.", "The values with spin–orbit coupling rest on a further run, with no atom moved. All the others leave it out.", "The hull is built from a list of measured and predicted phases of these elements, in the same method. Most of those were relaxed by a learned potential and then loosely by DFT, which in a few left the potential's cell as it was.", "In our tests the cohesive energies of 22 transition metals missed by 0.4 eV per atom on average, and a compound carries its elements' errors in proportion.", "A label such as Rb1 counts that element's sites, in the structure's order.", "The formation energy is relative to bcc Rb, hcp Sc (ferromagnetic in r²SCAN+rVV10, unlike the real metal; the moments lower that metal by about 40 meV per Sc atom), fcc Ac and trigonal Te.", "Our list of phases has no other structure of this formula, so none was compared.", "Actinium has no stable isotope, so this crystal is radioactive.", "The gap in r²SCAN+rVV10 is typically 20 to 30% too narrow, by our tests.", "With spin–orbit coupling a gap in r²SCAN+rVV10 is usually too narrow, so it needn't be nearer the real one than the gap without."], "values": {"formation_energy_eV_per_atom": -1.541, "energy_above_hull_meV_per_atom": 29, "cohesive_energy_eV_per_atom": 4.02, "band_gap_eV": 1.49, "gap_is_direct": false, "least_direct_gap_eV": 2.0, "density_g_per_cm3": 5.03, "volume_Å3_per_atom": 36.81, "magnetic_order": "none", "formation_energy_with_spin_orbit_eV_per_atom": -1.534, "band_gap_with_spin_orbit_eV": 1.22, "least_direct_gap_with_spin_orbit_eV": 1.73, "dimensions_of_bonding": 3, "is_polar": false, "nearest_neighbours_Å": {"Sc–Te": 2.99, "Ac–Te": 3.28, "Rb–Te": 3.49}, "neighbours": {"Rb1": "6 Te (2 at 3.49 and 4 at 3.71 Å) [RbTe₆ octahedron, angles 73 to 107°]", "Rb2": "6 Te (2 at 3.53, 2 at 3.66 and 2 at 3.73 Å) [RbTe₆ octahedron, angles 73 to 109°]", "Sc": "6 Te (4 at 2.99 and 2 at 3.00 Å) [ScTe₆ octahedron, angles 82 to 95°]", "Ac": "6 Te (2 at 3.28 and 4 at 3.29 Å) [AcTe₆ octahedron, angles 84 to 96°]", "Te1": "2 Sc at 2.99 Å, 1 Ac at 3.28 Å and 3 Rb (1 at 3.49 and 2 at 3.66 Å)", "Te2": "2 Sc at 2.99 and 3.00 Å, 1 Ac at 3.29 Å and 3 Rb (1 at 3.53, 1 at 3.71 and 1 at 3.73 Å)"}, "lowest_mixture_of_other_formulas": [{"formula": "RbScTe2", "space_group": "R-3m", "share_of_atoms": 0.667, "formation_energy_eV_per_atom": -1.474, "structure_is_by_analogy": true}, {"formula": "RbAcTe2", "space_group": "R-3m", "share_of_atoms": 0.333, "formation_energy_eV_per_atom": -1.763, "structure_is_by_analogy": true}], "energy_above_that_mixture_meV_per_atom": 29}, "structure": {"cell": {"a": 7.779, "b": 13.474, "c": 8.826, "beta": 107.27}, "sites": [["Rb", "2a", 0, 0, 0], ["Rb", "4g", 0, 0.3426, 0], ["Sc", "4h", 0, 0.1678, 0.5], ["Ac", "2d", 0, 0.5, 0.5], ["Te", "4i", 0.2022, 0, 0.696], ["Te", "8j", 0.2488, 0.3183, 0.6997]], "relaxed_in": "r²SCAN+rVV10", "before_relaxation": {"source": "a calculated one from the Alexandria database", "space_group": "C2/m", "cell": {"a": 7.843, "b": 13.593, "c": 8.943, "beta": 107.21}, "sites": [["Rb", "2a", 0, 0, 0], ["Rb", "4g", 0, 0.3409, 0], ["Sc", "4h", 0, 0.1677, 0.5], ["Ac", "2d", 0, 0.5, 0.5], ["Te", "4i", 0.2018, 0, 0.6939], ["Te", "8j", 0.2477, 0.3184, 0.6964]]}}, "notes_on_the_results": {"notes": ["Through its 6 Te, Sc shares edges with 3 Sc and 3 Ac. Through its 6 Te, Ac shares edges with 6 Sc. That count leaves out Rb.", "No moments survive from a start with parallel spins.", "The band gap is indirect, from Γ to the zone-boundary point k = (0, 1, 0). The least direct gap lies at Γ. Here k is in the reciprocal axes of the conventional cell."]}, "run_times": {"relaxation_and_ground_state": ["The learned potential PET-MAD, first guess at the structure, which DFT may not use (12 atoms): 8 s on 4 vCPUs (Intel Xeon).", "r²SCAN+rVV10 single point, 2 runs (12 atoms): 44 s (18 k-points) and 93 s (3×3×3 k-mesh, spin-polarised) on 4 vCPUs (Intel Xeon).", "r²SCAN+rVV10 relaxation, 2 runs (12 atoms): 64 s (100 k-points, 2 steps) and 1.7 min (3×3×3 k-mesh, 8 steps) on 16 vCPUs (Intel Xeon).", "r²SCAN+rVV10 single point with band energies, 3 runs (12 atoms, 3×3×3 k-mesh): from 16 s (bands at 30 k-points) to 28 s (bands at 66 k-points) on 16 vCPUs (Intel Xeon), summing to 68 s.", "r²SCAN+rVV10+SOC single point with band energies, 2 runs (12 atoms, 18 k-points): 83 s (bands at 11 k-points) and 6.7 min (with a search for the band edges over many further k-points) on 16 vCPUs.", "Together these used 3.4 vCPU-hours."]}}